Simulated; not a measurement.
{"reaction": "WF6(NH3) → WF6 + NH3", "what": "Loss of NH3 from amminehexafluorotungsten as a neutral molecule, in the gas", "ligands": {"NH3": "ammine"}, "about": "Each species is calculated as one uncharged molecule in vacuum, in its lowest form found, whatever its form in a real solid, liquid or vapour. Molecules are chosen to fill series, and some have never been made.", "series": ["Loss of L from WF6L as a neutral molecule, in the gas"], "method": {"program": "The DFT code, in Gaussian basis sets, with all electrons and scalar relativity (X2C).", "structures": "Shapes, conformers and spins were searched with the learned potential OrbMol-v2. The lowest few of each spin were then relaxed in PBE0-D3(BJ), which also gave the harmonic vibrations. That used x2c-TZVPPall on C and H, and the energies' basis on other atoms.", "energies": "Single points on those structures, each with a search for lower electronic states, in x2c-TZVPPall (quadruple zeta from K on) with added diffuse functions, and with no counterpoise correction. Open shells are unrestricted, and so is a singlet where that lowers it. Each species has the spin that is lowest in ωB97M-V, which is the main method. ωB97M(2) is a double hybrid.", "CCSD(T)": "On restricted Hartree–Fock orbitals, in x2c-TZVPPall, plus MP2's change on going to x2c-QZVPPall with added diffuse functions. Hf to Hg instead have cc-pwCVTZ-PP and cc-pwCVQZ-PP, with core potentials. The valence is correlated, with any shells just under it, and the rest is frozen. It isn't extrapolated to a complete basis.", "thermal_terms": "An ideal gas at 1 bar, of rigid rotors with PBE0-D3(BJ)'s unscaled harmonic vibrations. The entropy of modes under about 100 cm⁻¹ is damped by Grimme's formula. Only one conformer counts, so entropies and free energies of floppy molecules are rough. All the methods share these terms, and the spin–orbit shift.", "charges_and_bond_orders": "Intrinsic charges and spin populations come from the DFT code's own form of intrinsic atomic orbitals, and bond orders are Wiberg–Mayer indices in similar orbitals.", "spin_orbit_coupling": "Its shift is that of self-consistent two-component PBE0, in a triple-zeta basis with spin–orbit core potentials on heavy atoms. A light degenerate radical has its first-order lowering instead, and a free F, Cl or Br atom has its hydride's shift plus that lowering (an atom's from the DFT code's built-in PBE atom)."}, "check_against_measurements": "On 25 measured binding enthalpies of neutral ligands (mostly CO on transition metals, and amines and ethers on group 13), ωB97M-V is off by a mean of 13 kJ/mol (12%), and misses the marks that were set beforehand. Its changes between like molecules are 52% off, and 23 of the 27 clear ones have the right sign. The other methods' mean errors are PBE0-D3(BJ) 14% (a miss), r²SCAN-D4 17% (a miss), ωB97M(2) 27% (a miss), CCSD(T) 9.9% on 18. CCSD(T)'s leaves out 2 cases with a free Cu atom or opposed spins, withheld by a rule made after this check showed that such values can be far off.", "check_of_the_search": "Of 139 random reactions that were searched again, with 2.5 times the effort and other random starts, 0 of 263 species and 2 of 32 saddles came out over 4 kJ/mol lower. The largest fall in a barrier was 41 kJ/mol (13%). The reaction enthalpies moved by a mean of 0.1 kJ/mol (0.04%). That leaves out 1 whose repeat hadn't ended.", "products_less_reactants": {"enthalpy_at_298_K_kJ_per_mol": {"ωB97M-V": 46.8, "PBE0-D3(BJ)": 45.4, "r²SCAN-D4": 47.2, "ωB97M(2)": 44.3, "CCSD(T)": 38.0}, "agreement": "The 5 values agree on its sign. They span 9 kJ/mol, or 20% of ωB97M-V's.", "its_parts_kJ_per_mol": {"ωB97M-V electronic energy": 57.6, "spin–orbit shift": 0.4, "PBE0-D3(BJ) zero-point energy": -16.2, "heating to 298 K": 5.0}, "PBE0-D3(BJ)_entropy_at_298_K_J_per_mol_K": 141, "ωB97M-V_Gibbs_energy_at_1_bar_kJ_per_mol": {"298 K": 5, "500 K": -25, "700 K": -54}, "D3(BJ)_dispersion's_part_of_PBE0's_value_kJ_per_mol": 7.4}, "the_broken_bond_in_PBE0-D3(BJ)": {"ligand": "NH3", "distances_Å": {"W–N": 2.268}, "bond_order": 0.45, "relaxed_force_constant_N_per_m": 125, "ligand's_intrinsic_charge_e": 0.28, "ligand's_Bader_charge_e": 0.22, "electronic_energy_to_part_the_unrelaxed_fragments_kJ_per_mol": 160, "their_relaxation_afterwards_kJ_per_mol": {"the rest": -103, "the ligand": -1}}, "ceilings_on_the_rate": {"method": "A rough ceiling, as no path was searched: the equilibrium constant, times the rate at which the two products would rejoin if every collision of hard spheres 5 Å across did so, and at most kT/h. A barrier to rejoining, a change of spin or the need to line up makes the real rate lower, perhaps by powers of ten. It's the forward rate alone, in the high-pressure limit, so a small molecule at a reactor's pressure can be far slower, and a surface far faster. The rates aren't checked against measurements, and an error of 10 kJ/mol changes one 8-fold at 300 °C. The methods share their entropies, whose error can be tenfold too, and isn't in the spread.", "200 °C": {"log10_of_the_rate_per_s": {"ωB97M-V": 12.3, "PBE0-D3(BJ)": 12.4, "r²SCAN-D4": 12.2, "ωB97M(2)": 12.5, "CCSD(T)": 13.0}, "spread_across_methods_in_powers_of_ten": 0.8, "at the cap that kT/h sets": ["CCSD(T)"], "in_ωB97M-V": {"set_by": "the products' parting", "ΔH_kJ_per_mol": 46, "log10_of_the_prefactor_of_exp(−ΔH/RT)_per_s": 17.3}}, "300 °C": "In every method it's at the cap that kT/h sets, 10^13.1 per s, so the energies don't limit it.", "400 °C": "In every method it's at the cap that kT/h sets, 10^13.1 per s, so the energies don't limit it."}, "species": [{"species": "WF6(NH3)", "name": "amminehexafluorotungsten", "formula": "H3F6NW", "spin": "singlet", "starts_relaxed": {"by the learned potential": 32, "by DFT, until clearly higher": 2}, "in_PBE0-D3(BJ)": {"bonds_to_the_centre": [{"ligand": "F", "count": 2, "distances_Å": {"W–F": 1.849}, "bond_order": 0.79, "relaxed_force_constant_N_per_m": 431, "ligand's_intrinsic_charge_e": -0.43}, {"ligand": "F", "count": 4, "distances_Å": {"W–F": 1.868}, "bond_order": 0.74, "relaxed_force_constant_N_per_m": 368, "ligand's_intrinsic_charge_e": -0.47}, {"ligand": "NH3", "count": 1, "distances_Å": {"W–N": 2.268}, "bond_order": 0.45, "relaxed_force_constant_N_per_m": 125, "ligand's_intrinsic_charge_e": 0.28}], "angles_degrees": {"F–W–F": [77, 79, 80, 91, 92, 128, 148], "F–W–N": [73, 74, 75, 141, 142]}, "centre's_charge_e": {"intrinsic": 2.44, "Bader": 3.49}, "dipole_moment_D": 5.44, "highest_filled_level_eV": -10.84, "orbital_gap_eV": 7.4, "zero_point_energy_kJ_per_mol": 144.8, "entropy_at_298_K_J_per_mol_K": 405, "strongest_harmonic_infrared_bands_[cm⁻¹,km/mol]": [[655, 202], [670, 361], [758, 105], [1253, 153], [3630, 104]], "atoms_Å": "W 0.000 0.000 0.000; F 1.546 -0.159 -1.002; F 0.133 -1.823 -0.275; F -0.333 -0.629 1.727; F -0.278 1.336 -1.274; F -1.754 -0.399 -0.503; F 1.152 1.100 0.974; N -1.298 1.580 0.979; H -0.828 2.477 0.930; H -2.186 1.639 0.494; H -1.455 1.339 1.951"}}, {"species": "WF6", "name": "tungsten hexafluoride", "formula": "F6W", "spin": "singlet", "starts_relaxed": {"by the learned potential": 16, "by DFT, until clearly higher": 3}, "in_PBE0-D3(BJ)": {"bonds_to_the_centre": [{"ligand": "F", "count": 6, "distances_Å": {"W–F": 1.831}, "bond_order": 0.82, "relaxed_force_constant_N_per_m": 517, "ligand's_intrinsic_charge_e": -0.41}], "angles_degrees": {"F–W–F": [90, 180]}, "centre's_charge_e": {"intrinsic": 2.49, "Bader": 3.57}, "dipole_moment_D": 0.0, "highest_filled_level_eV": -12.77, "orbital_gap_eV": 8.29, "zero_point_energy_kJ_per_mol": 38.1, "entropy_at_298_K_J_per_mol_K": 353, "strongest_harmonic_infrared_bands_[cm⁻¹,km/mol]": [[246, 103], [716, 837]], "atoms_Å": "W 0.000 0.000 0.000; F -1.248 -1.282 -0.390; F 1.213 -0.853 -1.074; F 1.245 1.285 0.390; F -1.214 0.851 1.075; F 0.573 -0.989 1.431; F -0.570 0.990 -1.431"}}, {"species": "NH3", "name": "ammonia", "formula": "H3N", "smiles": "N", "spin": "singlet"}], "run_times": ["search over shapes, conformers and spins, with the learned potential OrbMol-v2, 3 runs (4 to 11 atoms): 11 to 33 s each on 4 vCPUs (AMD EPYC, Intel Xeon).", "PBE0-D3(BJ) relaxations and vibrations, in the DFT code (11 atoms): 273 s on 8 vCPUs (AMD EPYC).", "single points in four functionals, with PBE0's charges and bond orders, in the DFT code (11 atoms): 107 s on 8 vCPUs (AMD EPYC).", "PBE0-D3(BJ) relaxations and vibrations, in the DFT code, 2 runs (4 to 7 atoms): 7 to 402 s each on 4 vCPUs (AMD EPYC).", "single points in four functionals, with PBE0's charges and bond orders, in the DFT code, 2 runs (4 to 7 atoms): 15 to 54 s each on 4 vCPUs (AMD EPYC).", "PBE0 single points without and with spin–orbit coupling, in the DFT code, 3 runs (4 to 11 atoms): 3 to 22 s each on 4 vCPUs (AMD EPYC).", "CCSD(T) in a triple-zeta basis, and MP2 in a quadruple-zeta one, in the DFT code, 2 runs (7 to 11 atoms): 54 to 312 s each on 16 vCPUs (AMD EPYC).", "CCSD(T) in a triple-zeta basis, and MP2 in a quadruple-zeta one, in the DFT code (4 atoms): 3 s on 4 vCPUs (AMD EPYC).", "PBE0-D3(BJ) single points of the two unrelaxed fragments, in the DFT code (7 atoms): 20 s on 4 vCPUs (AMD EPYC)."]}